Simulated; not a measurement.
{"formula": "V(SeO3)2", "space_group": "P2_1/c", "property": "lattice thermal conductivity", "of": {"temperature_K": 300}, "method": {"name": "the phonons' Boltzmann equation with three-phonon, four-phonon and isotope scattering but none by spins, and wave-like tunnelling between branches, on forces from r²SCAN+U", "program": "The DFT code, phono3py 4.13 and FourPhonon 1.3, with our own scripts for the force constants", "known_error": "In our test of r²SCAN near 300 K on 44 crystals that are bonded in three dimensions, it lay typically 13% above single crystals' measured values and 50% above polycrystals', and one in ten was off by a factor of 2. None of those was a metal or a magnet, or held hydrogen."}, "notes": ["The crystal is taken as perfectly ordered, and any mixing of its elements on one kind of site, as in a solid solution, would usually lower the conductivity, and greatly if their masses differ widely.", "The conductivity is a mean over directions, for the perfect lattice as it is at 0 K, whether or not that survives to this temperature.", "The force constants were fitted to the forces in 78 randomly displaced supercells, with Born charges found by perturbation theory with PBEsol+U, on the crystal as relaxed in that, with a U of 2.4 eV on V.", "The forces are those of the ferromagnetic state that was calculated, at 0 K. Heat that the spins carry is left out, and so is their scattering of phonons. That scattering would lower the lattice's part, above all where the spins are disordered. In our test at 300 K, MnF₂, MnO and MnTe, and NiO and Fe₂O₃ with a U, came out at 0.7 to 1.4 times their measured conductivities, but Cr₂O₃ at 3.4 times.", "The strongest bonds set the cubic forces' share, which says little of a loosely held atom.", "The carriers' medians are weighted by the heat that each mode carries, and that of the free path needn't be the product of the other two. These medians follow whichever modes still carry the heat, so more scattering can raise them.", "Branches are counted from the lowest at each wavevector.", "The phonons' mesh has 385 wavevectors, and a listed mode's share of the heat is that of all its equivalent wavevectors together. The modes nearest Γ also stand for the longer waves that the mesh misses, so their shares, and those of the lowest frequencies, depend on the mesh.", "Tunnelling between branches is in the conductivity, and is left out of the shares of the heat and of the medians.", "An element's sites are numbered in the order in which the structure lists them.", "The heat capacity and the diffusivity too are the vibrations' alone.", "Wavevectors q are in the reciprocal axes of the conventional cell.", "The remaining notes are on the crystal's structure and ground state.", "r²SCAN+U can choose the wrong magnetic order, or give one to a crystal that really has none.", "A U can give moments to a compound with one d electron that really has none, as it does the metal SrVO₃, and VO₂, whose ions really pair."], "structure": {"cell": {"a": 5.179, "b": 6.961, "c": 9.036, "beta": 123.98}, "sites": [["V", "2a", 0, 0, 0], ["Se", "4e", 0.3104, 0.1726, 0.7983], ["O", "4e", 0.1982, 0.0943, 0.2426], ["O", "4e", 0.28, 0.1611, 0.9781], ["O", "4e", 0.2939, 0.7049, 0.5868]], "relaxed_in": "r²SCAN+U (U = 1 eV on V)", "starting_structure": "a guess, made by putting other elements into another crystal's structure, and relaxing or resizing it with learned potentials"}, "values": {"conductivity_W_per_m_K": 4.3, "conductivity_by_axis_W_per_m_K": {"a": 5.6, "b": 3.1, "c": 4.4}, "principal_conductivities_W_per_m_K": [3.1, 4.2, 5.6], "isotopically_pure_conductivity_W_per_m_K": 4.3, "conductivity_in_100_nm_grains_W_per_m_K": 3.1, "conductivity_by_axis_within_one_100_nm_grain_W_per_m_K": {"a": 4.4, "b": 2.2, "c": 3.3}, "frequency_below_which_heat_is_carried_in_100_nm_grains_cm-1": {"50%": 61, "90%": 239}, "percent_of_heat_by_the_lowest_three_branches_in_100_nm_grains": 57, "lattice_thermal_diffusivity_mm2_per_s": 2.1, "isochoric_heat_capacity_MJ_per_m3_K": 2.04, "heat_carriers": {"median_free_path_nm": 27, "median_speed_km_per_s": 2.5, "median_lifetime_ps": 11, "percent_of_heat_capacity_that_carries_half_the_heat": 1.3}, "frequency_below_which_heat_is_carried_cm-1": {"50%": 48, "90%": 198}, "percent_of_heat_by_frequency_cm-1": {"0 to 50": 53, "50 to 100": 28, "100 to 150": 6, "150 to 200": 3, "200 to 250": 3, "250 to 300": 3, "over 300": 4}, "percent_of_heat_by_branch": {"1": 27, "2": 21, "3": 20, "4": 7, "5": 4, "6": 3, "7 to 54": 19}, "modes_that_carry_the_most_heat": [{"branch": 1, "at": "q = (0, 1/7, 1/5)", "equivalent_wavevectors": 4, "frequency_cm-1": 17, "speed_km_per_s": 3.0, "lifetime_ps": 61, "percent_of_heat": 3.5}, {"branch": 3, "at": "q = (1/11, 1/7, 0)", "equivalent_wavevectors": 4, "frequency_cm-1": 47, "speed_km_per_s": 4.5, "lifetime_ps": 17, "percent_of_heat": 2.2}, {"branch": 3, "at": "q = (0, 1/7, 0)", "equivalent_wavevectors": 2, "frequency_cm-1": 25, "speed_km_per_s": 3.6, "lifetime_ps": 44, "percent_of_heat": 2.0}, {"branch": 2, "at": "q = (0, 1/7, 0)", "equivalent_wavevectors": 2, "frequency_cm-1": 19, "speed_km_per_s": 2.7, "lifetime_ps": 77, "percent_of_heat": 1.9}, {"branch": 3, "at": "q = (0, 0, 1/5)", "equivalent_wavevectors": 2, "frequency_cm-1": 34, "speed_km_per_s": 3.8, "lifetime_ps": 34, "percent_of_heat": 1.8}, {"branch": 3, "at": "q = (1/11, 0, 0)", "equivalent_wavevectors": 2, "frequency_cm-1": 38, "speed_km_per_s": 5.3, "lifetime_ps": 16, "percent_of_heat": 1.6}, {"branch": 2, "at": "q = (1/11, 0, 0)", "equivalent_wavevectors": 2, "frequency_cm-1": 20, "speed_km_per_s": 3.2, "lifetime_ps": 43, "percent_of_heat": 1.6}, {"branch": 1, "at": "q = (1/11, 0, −1/5)", "equivalent_wavevectors": 2, "frequency_cm-1": 18, "speed_km_per_s": 3.0, "lifetime_ps": 43, "percent_of_heat": 1.6}], "heat_capacity_weighted_anharmonic_linewidth_percent_of_frequency": 2.3, "cubic_forces_at_classical_thermal_displacements_percent_of_harmonic": 15, "four_phonon_percent_of_heat_carrying_phonons_scattering": 12, "tunnelling_percent_of_conductivity": 8}, "ground_state": {"method": "r²SCAN+U", "program": "dft", "energy_above_hull_meV_per_atom": 0, "magnetic_order": "ferromagnetic"}, "notes_on_the_results": {"notes": ["The direction of the lowest principal value lies along b.", "The conductivity would be 14% higher without four-phonon scattering, and unchanged in the relaxation-time approximation.", "Our own correction for the longest sound waves, which phono3py's mesh samples poorly, gives 12% of the conductivity.", "The grains' walls are taken to scatter every phonon. The conductivity in grains includes 0.35 W/(m K) of tunnelling, which was calculated again with the walls' scattering added to the modes' widths. The values by axis within one grain include tunnelling.", "Tunnelling isn't calculated again for the mean values without four-phonon scattering and with one isotope of each element, but is held at 0.35 W/(m K).", "By the fitted force constants, the lowest optical mode at Γ is 69 cm⁻¹, with 56% of its kinetic energy on Se and 44% on O (20% on O3 and 19% on O1); and the lowest mode of the waves that double the cell, at q = (0, 1/2, 1/2), is 38 cm⁻¹, with 45% of its kinetic energy on Se, 32% on O (12% on O2) and 23% on V. Under 40 cm⁻¹ the fit can be off by tens of cm⁻¹, and can hide a weak instability. A mode can be low because its atoms are heavy, so these shares needn't show which atom is held most loosely.", "A separate calculation of its harmonic spectrum, by frozen waves, found no imaginary mode at its own wavevectors.", "The remaining notes are on the crystal's structure and ground state.", "The gap depends on the magnetic order: on the k-points of the final runs in r²SCAN+U, an order with opposed spins at +1.0 meV per V has a gap about 0.4 eV wider than the given order's."]}, "run_times": {"this_property": ["Drawing of randomly displaced supercells: 2 s on 4 vCPUs (Intel Xeon).", "r²SCAN+U single point, 82 runs (spin-polarised): from 21 s (54 atoms, 2×2×2 k-mesh) to 2.7 min (90 atoms, 2×2×2 k-mesh) on 16 vCPUs, summing to 85 min.", "PBEsol+U single point, 4 runs (18 atoms, spin-polarised): from 5 s (24 k-points, light settings) to 8 s (36 k-points) on 4 vCPUs (AMD EPYC), summing to 26 s.", "PBEsol+U single point, 2 runs (18 atoms, spin-polarised): 13 s (144 k-points) and 14 s (192 k-points) on 16 vCPUs (AMD EPYC).", "PBEsol+U search for the lowest filling of the orbitals, 2 runs (18 atoms, 12 k-points, spin-polarised, light settings): 4 to 42 s each on 4 vCPUs (AMD EPYC).", "PBEsol+U relaxation (18 atoms, 72 k-points, spin-polarised, 8 steps): 26 s on 16 vCPUs (AMD EPYC).", "PBEsol+U single point with band energies, 3 runs (18 atoms, 144 k-points, spin-polarised): from 13 s (bands at 17 k-points) to 19 s (bands at 173 k-points) on 16 vCPUs (AMD EPYC), summing to 50 s.", "PBEsol+U DFPT permittivity and Born charges with their ground state (18 atoms, 90 k-points, further k-points of its own for the field's response, spin-polarised): 70 s on 16 vCPUs (AMD EPYC).", "phono3py and FourPhonon, phonon Boltzmann transport with three-phonon scattering and randomly sampled four-phonon processes, after a fit of force constants to given forces (18 atoms, 385 three-phonon q-points): 5.2 min on 16 vCPUs (AMD EPYC).", "Together these used 25 vCPU-hours."]}}